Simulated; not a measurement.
{"formula": "C10H10Cl6N2O2U", "space_group": "P-1", "property": "band gap", "method": {"name": "HSE06, without phonons or spin–orbit coupling, but for the values that name the coupling", "program": "dft", "known_error": "In our tests on crystals of molecules or rare-gas atoms, HSE06's gap was 2 to 4.6 eV narrower than our G₀W₀'s and 3.8 narrower than one measured band gap, though 0.3 above one edge of absorption."}, "notes": ["HSE06's band edges were sought on its k-mesh, at points where the ground state's bands lie at or near their edges, and where its own levels pointed to a narrower gap. So a place that symmetry doesn't fix is usually taken from those bands, and is only rough.", "The change that spin–orbit coupling makes to the gap is from HSE06 made self-consistent with it.", "Coordinates of k are in the reciprocal axes of the conventional cell."], "values": {"band_gap_eV": 4.36, "gap_type": "indirect, but nearly direct", "valence_top_at": "near k = (0.06, −0.25, 0.33)", "conduction_bottom_at": "zone-boundary point k = (0.5, 0.5, 0.5)", "least_direct_gap_eV": 4.37, "least_direct_gap_at": "near k = (0.06, −0.25, 0.33)", "band_gap_with_spin_orbit_eV": 4.02, "gap_type_with_spin_orbit": "direct, or nearly so", "least_direct_gap_with_spin_orbit_eV": 4.02}, "structure": {"cell": {"a": 6.899, "b": 7.82, "c": 8.879, "alpha": 89.22, "beta": 73.73, "gamma": 73.05}, "sites": [["N", "2i", 0.4635, 0.7564, 0.2144], ["H", "2i", 0.1218, 0.7462, 0.5615], ["H", "2i", 0.2638, 0.9602, 0.3798], ["H", "2i", 0.3332, 0.4519, 0.9464], ["H", "2i", 0.4594, 0.6842, 0.7808], ["H", "2i", 0.4828, 0.1534, 0.8573], ["U", "1a", 0, 0, 0], ["C", "2i", 0.2385, 0.6985, 0.449], ["C", "2i", 0.3149, 0.8171, 0.3516], ["C", "2i", 0.3202, 0.5168, 0.4002], ["C", "2i", 0.4548, 0.4179, 0.8346], ["C", "2i", 0.4748, 0.4568, 0.257], ["O", "2i", 0.1745, 0.7885, 0.0201], ["Cl", "2i", 0.2245, 0.1666, 0.1167], ["Cl", "2i", 0.2475, 0.0054, 0.7124], ["Cl", "2i", 0.2383, 0.3627, 0.52]], "relaxed_in": "r²SCAN+rVV10", "starting_structure": "a measured one from the Crystallography Open Database"}, "ground_state": {"method": "r²SCAN+rVV10", "program": "dft", "energy_above_hull_meV_per_atom": 196, "band_gap_eV": 2.69, "band_gap_with_spin_orbit_eV": 2.42, "magnetic_order": "none"}, "notes_on_the_results": {"notes": ["A uranyl group also absorbs light from about 2.5 eV (Skrodzki et al., 2018, Sci. Rep. 8, 11629), by an excitation within the group, which a band gap leaves out."]}, "run_times": {"this_property": ["HSE06 single point with band energies (31 atoms, 24 k-points, bands at 5 k-points): 1.8 min on 32 vCPUs (Intel Xeon).", "HSE06 single point with band energies (31 atoms, 12 k-points, bands at 3 k-points): 68 s on 16 vCPUs (AMD EPYC).", "HSE06+SOC single point with band energies (31 atoms, 12 k-points, bands at 3 k-points): 6.6 min on 32 vCPUs (Intel Xeon).", "Together these used 4.7 vCPU-hours."]}}